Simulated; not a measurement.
{"material": "amorphous La₀.₈Y₀.₂O₁.₀₉N₀.₂₇ on monolayer MoSe₂", "family": "amorphous insulators on monolayer channels", "design": {"channel": "MoSe2", "host": "La", "guest": "Y", "share": 0.2, "nitrogen": 0.2}, "what": "one periodic stack of partly crystallised La₀.₈Y₀.₂O₁.₀₉N₀.₂₇ and monolayer MoSe₂, with two interfaces", "formula": "La36Mo12Y9H8N13O52Se24", "method": "A stack is periodic, with one perfect trigonal prismatic sheet of 12 formula units between the two faces of a film of the insulator. The film was melted and quenched alone by the learned potential PET-MAD, with every mass set to 25 u, and four hydrogens on each face, which extra anions balance (two H₂O in an oxide). Restraints kept it within 21 Å, the anions apart, and each hydrogen on an anion near its face. That potential, with D3's dispersion, laid the sheet on the film and set the stack's height. Then r²SCAN+rVV10 relaxed its atoms for up to about eight steps at Γ, and r²SCAN at one other k-point lined up the sheet and the film's middle by the potentials at their atoms. The insulator's edges are medians over 6 cells of the glass alone, which PET-MAD quenched and r²SCAN relaxed. They are from PBE0 with 1/ε∞ of exact exchange, in one snapshot of PET-MAD's zero-point and 300 K vibrations. The sheet is cut from the 2H crystal, as r²SCAN+rVV10 relaxes that. Its edges are the free sheet's in HSE06, each moved as spin–orbit coupling moves r²SCAN's. The code is our DFT code, but for the crystal, the spin–orbit shifts and the glass's ε∞, which are VASP's.", "check_against_measurements": {"summary": "This method failed its check, against 20 barriers for holes by photoemission on MoS₂ and WS₂ of one or more layers. A change of insulator was 1.31 eV off (root mean square), where 0.5 was allowed and predicting no change gives 1.28. The values were 1.0 eV off, and the worst, one each of TiO₂ and ZnO, 2.5 eV. Three changes of channel on silica were 0.95 eV off, against 0.57. Six conduction edges by internal photoemission were from 0.4 eV too low to 1.4 eV too high. These figures are from before hydrogen was tethered to the anions in the melt. The channel's gap, which the barrier for electrons subtracts, is unchecked, as are the density, the permittivity and the bonds.", "properties": {}}, "caveats": ["The barriers rest on the dipoles of the film's faces, which the potential and the assumed amount of hydrogen set, and the standard errors leave that out. The potential feels no long-range field, and nothing keeps a film unpolarised. So a stack's barriers are for the film's middle, between faces whose own can differ by 2 eV. An insulator that is grown on a sheet may meet it quite differently, and its screening of the sheet's gap isn't included.", "A stack has a gap if r²SCAN gives it over 0.3 eV at its one k-point. The others are averaged in, and the mean is unsound if they are the majority.", "By our own rule, a cell is partly crystallised if its cations' strongest Bragg peak is over half a perfect crystal's. Glassy ones have 0.15 to 0.4 of it, and some lie between.", "The hybrid's gaps of these glasses can miss those of real films by about 2 eV either way. Silica's is 9.9 eV against a measured 8.9 (Afanas'ev and Stesmans, 2000).", "The quick quench leaves defects in some films, such as molecules of water, or silicon with under four anions."], "this_stack": {"electron_barrier_ev": null, "hole_barrier_ev": null, "r2scan_gap_at_one_k_point_ev": 0.086}, "mean_of_all_stacks": {"electron_barrier_ev": null, "hole_barrier_ev": null, "percent_with_a_gap": 6.25}, "partly_crystallised": true, "strongest_bragg_peak_of_the_cations": 0.511, "closest_pair_across_without_hydrogen": {"atoms": "Se–N", "angstrom": 3.19}, "hydrogens_on_no_anion": 0, "oxygens_with_two_or_more_hydrogens": 0, "quench_ps": 14.4, "structure_from_learned_potential": {"lattice_angstrom": [[11.46, 0.0, 0.0], [-5.73, 9.924, 0.0], [0.0, 0.0, 25.916]], "sites_fractional": [["Mo", 0.1556, 0.6393, 0.057], ["Se", 0.8253, 0.31, 0.9931], ["Se", 0.8225, 0.3067, 0.1211], ["Mo", 0.3211, 0.9698, 0.0564], ["Se", 0.9898, 0.6399, 0.9926], ["Se", 0.9909, 0.6394, 0.1219], ["Mo", 0.1574, 0.1392, 0.0573], ["Se", 0.8231, 0.8063, 0.9951], ["Se", 0.8233, 0.8051, 0.1197], ["Mo", 0.3229, 0.4722, 0.0572], ["Se", 0.9908, 0.1397, 0.9935], ["Se", 0.9908, 0.1407, 0.1207], ["Mo", 0.4881, 0.8043, 0.0572], ["Se", 0.1563, 0.4722, 0.9934], ["Se", 0.1554, 0.4722, 0.1203], ["Mo", 0.4886, 0.3061, 0.0564], ["Se", 0.1557, 0.9721, 0.9928], ["Se", 0.1579, 0.9732, 0.1215], ["Mo", 0.6535, 0.6381, 0.0578], ["Se", 0.3224, 0.3057, 0.9928], ["Se", 0.3235, 0.3057, 0.121], ["Mo", 0.8243, 0.9746, 0.0571], ["Se", 0.4893, 0.6386, 0.993], ["Se", 0.4875, 0.6388, 0.1218], ["Mo", 0.6598, 0.1413, 0.0557], ["Se", 0.3224, 0.8039, 0.9923], ["Se", 0.3225, 0.8058, 0.1213], ["Mo", 0.8254, 0.4747, 0.0575], ["Se", 0.4894, 0.1379, 0.993], ["Se", 0.4911, 0.1383, 0.1177], ["Mo", 0.9925, 0.8057, 0.0575], ["Se", 0.6575, 0.4743, 0.9937], ["Se", 0.6556, 0.4709, 0.1211], ["Mo", 0.9889, 0.3063, 0.0571], ["Se", 0.6552, 0.9695, 0.9934], ["Se", 0.6571, 0.9752, 0.1192], ["La", 0.815, 0.2794, 0.5011], ["O", 0.1414, 0.4399, 0.7881], ["O", 0.3395, 0.0005, 0.5658], ["N", 0.2228, 0.5359, 0.2576], ["O", 0.0057, 0.6945, 0.5897], ["O", 0.2779, 0.688, 0.3566], ["O", 0.8592, 0.2827, 0.726], ["O", 0.0015, 0.8398, 0.2708], ["La", 0.8147, 0.3958, 0.3562], ["O", 0.7567, 0.8505, 0.7694], ["La", 0.8378, 0.0831, 0.3678], ["N", 0.3549, 0.2294, 0.4445], ["Y", 0.9258, 0.2991, 0.8074], ["O", 0.3579, 0.7081, 0.5631], ["O", 0.5762, 0.6565, 0.3491], ["La", 0.4689, 0.6431, 0.274], ["Y", 0.7612, 0.5149, 0.5964], ["O", 0.2576, 0.9288, 0.6999], ["La", 0.5796, 0.3861, 0.2602], ["La", 0.2827, 0.0063, 0.7822], ["La", 0.4899, 0.4273, 0.3882], ["N", 0.455, 0.7313, 0.7365], ["La", 0.1939, 0.3435, 0.4672], ["O", 0.0735, 0.0945, 0.5116], ["O", 0.0221, 0.8485, 0.7609], ["La", 0.8633, 0.6624, 0.4701], ["N", 0.5378, 0.122, 0.7616], ["O", 0.4004, 0.4093, 0.2998], ["O", 0.9968, 0.6467, 0.3706], ["O", 0.0857, 0.1968, 0.3894], ["N", 0.6457, 0.3118, 0.6424], ["La", 0.7007, 0.3647, 0.7357], ["O", 0.8068, 0.7153, 0.8749], ["O", 0.2071, 0.7883, 0.8187], ["O", 0.5667, 0.4634, 0.5612], ["La", 0.3497, 0.7085, 0.814], ["O", 0.7118, 0.5518, 0.7902], ["O", 0.8943, 0.8835, 0.4171], ["La", 0.5289, 0.027, 0.2777], ["O", 0.5268, 0.958, 0.642], ["N", 0.5762, 0.2505, 0.3295], ["Y", 0.3941, 0.7374, 0.6519], ["O", 0.9182, 0.2684, 0.3172], ["La", 0.649, 0.4508, 0.8654], ["N", 0.2403, 0.9755, 0.3719], ["O", 0.7773, 0.651, 0.6642], ["O", 0.5707, 0.1621, 0.4972], ["O", 0.7569, 0.0724, 0.5511], ["O", 0.1742, 0.6362, 0.6548], ["La", 0.4945, 0.9393, 0.5329], ["La", 0.9758, 0.0187, 0.7335], ["La", 0.4902, 0.1061, 0.4081], ["Y", 0.0642, 0.4426, 0.6943], ["La", 0.4809, 0.7607, 0.4029], ["O", 0.666, 0.6483, 0.2402], ["La", 0.1067, 0.561, 0.5637], ["Y", 0.2647, 0.3491, 0.7583], ["O", 0.8119, 0.9175, 0.3113], ["N", 0.7989, 0.7706, 0.5373], ["Y", 0.1341, 0.0425, 0.4264], ["O", 0.8404, 0.4854, 0.5222], ["Y", 0.191, 0.7861, 0.411], ["O", 0.427, 0.1561, 0.2326], ["O", 0.1889, 0.1424, 0.774], ["La", 0.108, 0.9204, 0.5597], ["La", 0.0436, 0.749, 0.6791], ["O", 0.0921, 0.839, 0.4743], ["N", 0.8087, 0.1334, 0.8874], ["O", 0.3053, 0.1981, 0.6102], ["O", 0.0086, 0.9505, 0.6379], ["O", 0.7168, 0.5268, 0.4053], ["O", 0.8924, 0.1002, 0.7981], ["La", 0.6275, 0.649, 0.7323], ["O", 0.9583, 0.5625, 0.7361], ["N", 0.7623, 0.3547, 0.835], ["O", 0.807, 0.0167, 0.675], ["O", 0.7677, 0.2133, 0.4175], ["La", 0.1372, 0.6763, 0.2896], ["La", 0.1433, 0.3194, 0.3029], ["Y", 0.7596, 0.9245, 0.8481], ["La", 0.888, 0.9445, 0.2354], ["O", 0.4692, 0.415, 0.731], ["O", 0.7926, 0.5162, 0.2902], ["O", 0.4031, 0.5348, 0.4456], ["La", 0.7693, 0.1829, 0.6348], ["O", 0.3078, 0.8815, 0.2669], ["O", 0.5322, 0.6593, 0.6311], ["O", 0.5818, 0.9729, 0.3547], ["La", 0.8254, 0.9509, 0.4922], ["La", 0.1029, 0.2241, 0.6019], ["O", 0.5915, 0.8235, 0.4835], ["N", 0.5637, 0.9084, 0.8337], ["O", 0.457, 0.2013, 0.8669], ["La", 0.4267, 0.4136, 0.6413], ["La", 0.421, 0.0907, 0.6517], ["La", 0.4934, 0.6157, 0.5318], ["La", 0.2146, 0.0234, 0.2864], ["La", 0.6261, 0.9685, 0.7385], ["N", 0.1982, 0.3441, 0.6802], ["La", 0.4318, 0.2387, 0.5285], ["La", 0.9658, 0.6726, 0.8108], ["O", 0.0872, 0.1292, 0.2586], ["O", 0.2815, 0.4005, 0.5529], ["O", 0.3922, 0.8837, 0.4489], ["La", 0.8272, 0.7197, 0.3364], ["La", 0.7739, 0.8331, 0.6219], ["O", 0.6016, 0.8797, 0.2363], ["O", 0.0512, 0.4166, 0.4883], ["N", 0.9857, 0.357, 0.6115], ["Y", 0.6023, 0.1265, 0.845], ["H", 0.2014, 0.5099, 0.2194], ["H", 0.6999, 0.6457, 0.2063], ["H", 0.579, 0.871, 0.2001], ["H", 0.3997, 0.1303, 0.1972], ["H", 0.8388, 0.7393, 0.91], ["H", 0.7667, 0.1378, 0.9216], ["H", 0.9084, 0.1848, 0.8977], ["H", 0.4054, 0.1773, 0.8981]]}, "structure_after_r2scan": {"lattice_angstrom": [[11.46, 0.0, 0.0], [-5.73, 9.924, 0.0], [0.0, 0.0, 25.916]], "sites_fractional": [["Mo", 0.2172, 0.643, 0.056], ["Se", 0.8866, 0.3149, 0.993], ["Se", 0.8849, 0.3092, 0.1207], ["Mo", 0.3851, 0.9764, 0.0556], ["Se", 0.0504, 0.6431, 0.9925], ["Se", 0.0528, 0.6432, 0.1216], ["Mo", 0.2178, 0.1431, 0.0559], ["Se", 0.8854, 0.8091, 0.9942], ["Se", 0.8843, 0.8088, 0.1204], ["Mo", 0.385, 0.4769, 0.0553], ["Se", 0.0505, 0.1425, 0.9917], ["Se", 0.0515, 0.1436, 0.1202], ["Mo", 0.5488, 0.8072, 0.0557], ["Se", 0.2174, 0.4766, 0.9914], ["Se", 0.218, 0.4756, 0.1193], ["Mo", 0.5511, 0.3088, 0.0558], ["Se", 0.2173, 0.9758, 0.9921], ["Se", 0.2193, 0.9778, 0.1203], ["Mo", 0.7145, 0.6424, 0.057], ["Se", 0.3846, 0.3099, 0.9918], ["Se", 0.385, 0.3104, 0.1199], ["Mo", 0.8847, 0.9769, 0.0562], ["Se", 0.5512, 0.6428, 0.9911], ["Se", 0.5474, 0.6418, 0.1206], ["Mo", 0.7197, 0.1442, 0.0552], ["Se", 0.3836, 0.8089, 0.9913], ["Se", 0.383, 0.8092, 0.1199], ["Mo", 0.8855, 0.4778, 0.0575], ["Se", 0.5527, 0.1426, 0.9911], ["Se", 0.5534, 0.1429, 0.1193], ["Mo", 0.0533, 0.8096, 0.0571], ["Se", 0.7193, 0.4779, 0.993], ["Se", 0.7154, 0.4753, 0.1211], ["Mo", 0.0506, 0.3092, 0.0559], ["Se", 0.7167, 0.9734, 0.9918], ["Se", 0.7163, 0.9763, 0.1189], ["La", 0.7953, 0.2763, 0.5017], ["O", 0.1264, 0.4352, 0.7923], ["O", 0.3203, 0.0063, 0.5667], ["N", 0.2159, 0.5376, 0.253], ["O", 0.9934, 0.687, 0.5819], ["O", 0.2929, 0.7347, 0.3418], ["O", 0.8294, 0.259, 0.7323], ["O", 0.9578, 0.8436, 0.2687], ["La", 0.7992, 0.4072, 0.3547], ["O", 0.7501, 0.8613, 0.7673], ["La", 0.8209, 0.0942, 0.3658], ["N", 0.3395, 0.2302, 0.4456], ["Y", 0.9162, 0.2908, 0.8114], ["O", 0.3399, 0.7159, 0.568], ["O", 0.5552, 0.6586, 0.3516], ["La", 0.4568, 0.6455, 0.2745], ["Y", 0.723, 0.4948, 0.6019], ["O", 0.2559, 0.8903, 0.6941], ["La", 0.547, 0.3649, 0.2614], ["La", 0.2679, 0.9753, 0.7768], ["La", 0.473, 0.4327, 0.389], ["N", 0.4425, 0.7458, 0.7397], ["La", 0.1678, 0.3452, 0.468], ["O", 0.055, 0.0996, 0.5092], ["O", 0.0136, 0.8331, 0.7556], ["La", 0.8464, 0.6471, 0.4784], ["N", 0.5219, 0.1166, 0.7684], ["O", 0.3824, 0.4098, 0.2999], ["O", 0.991, 0.6457, 0.3629], ["O", 0.0817, 0.2142, 0.3865], ["N", 0.6179, 0.2991, 0.6474], ["La", 0.6818, 0.3533, 0.7386], ["O", 0.7986, 0.7401, 0.8718], ["O", 0.1898, 0.7696, 0.8221], ["O", 0.5334, 0.4619, 0.5691], ["La", 0.3451, 0.7024, 0.8161], ["O", 0.6918, 0.5436, 0.791], ["O", 0.8785, 0.9197, 0.4088], ["La", 0.459, 0.988, 0.2911], ["O", 0.512, 0.9695, 0.6393], ["N", 0.5558, 0.2534, 0.3312], ["Y", 0.3689, 0.7532, 0.6573], ["O", 0.9132, 0.2955, 0.3184], ["La", 0.6358, 0.4495, 0.8673], ["N", 0.2254, 0.987, 0.3639], ["O", 0.7568, 0.6425, 0.6658], ["O", 0.5512, 0.1628, 0.4994], ["O", 0.7382, 0.0696, 0.5496], ["O", 0.1514, 0.6149, 0.657], ["La", 0.4736, 0.9397, 0.5347], ["La", 0.9702, 0.0107, 0.7293], ["La", 0.4829, 0.1151, 0.412], ["Y", 0.0351, 0.4234, 0.6964], ["La", 0.4622, 0.7641, 0.4058], ["O", 0.6653, 0.6792, 0.2353], ["La", 0.0997, 0.5491, 0.5664], ["Y", 0.2296, 0.3225, 0.7644], ["O", 0.7688, 0.9205, 0.3085], ["N", 0.7868, 0.7711, 0.5362], ["Y", 0.1174, 0.0519, 0.4224], ["O", 0.7813, 0.4582, 0.5262], ["Y", 0.1749, 0.7987, 0.404], ["O", 0.411, 0.1376, 0.2289], ["O", 0.1931, 0.1208, 0.7638], ["La", 0.0889, 0.9155, 0.5551], ["La", 0.0238, 0.7313, 0.6743], ["O", 0.0665, 0.8447, 0.4655], ["N", 0.8261, 0.1449, 0.8881], ["O", 0.2794, 0.2027, 0.6093], ["O", 0.996, 0.933, 0.6361], ["O", 0.7051, 0.54, 0.407], ["O", 0.9351, 0.1132, 0.8031], ["La", 0.609, 0.6493, 0.7336], ["O", 0.9332, 0.5442, 0.7359], ["N", 0.7478, 0.35, 0.8419], ["O", 0.8068, 0.0192, 0.6693], ["O", 0.7471, 0.2252, 0.4162], ["La", 0.1096, 0.6641, 0.2828], ["La", 0.1249, 0.3208, 0.3003], ["Y", 0.7701, 0.933, 0.8462], ["La", 0.8391, 0.9399, 0.2325], ["O", 0.4332, 0.4266, 0.7362], ["O", 0.7558, 0.5209, 0.2881], ["O", 0.3795, 0.5336, 0.4479], ["La", 0.7435, 0.1699, 0.6338], ["O", 0.2463, 0.8675, 0.252], ["O", 0.5083, 0.6646, 0.6371], ["O", 0.5705, 0.9787, 0.3622], ["La", 0.8049, 0.9476, 0.491], ["La", 0.0663, 0.2062, 0.6034], ["O", 0.567, 0.8199, 0.4867], ["N", 0.5692, 0.9169, 0.8359], ["O", 0.4515, 0.2072, 0.8765], ["La", 0.3832, 0.4162, 0.6461], ["La", 0.3917, 0.0916, 0.6515], ["La", 0.4653, 0.6159, 0.5358], ["La", 0.1731, 0.0183, 0.2782], ["La", 0.6181, 0.9749, 0.7403], ["N", 0.1558, 0.3131, 0.6865], ["La", 0.4127, 0.2424, 0.5304], ["La", 0.9499, 0.6607, 0.8084], ["O", 0.0494, 0.129, 0.2539], ["O", 0.2414, 0.4123, 0.5567], ["O", 0.3658, 0.8842, 0.4484], ["La", 0.8036, 0.7349, 0.3396], ["La", 0.7549, 0.8234, 0.6214], ["O", 0.561, 0.8876, 0.2354], ["O", 0.0288, 0.4278, 0.485], ["N", 0.9599, 0.3444, 0.6134], ["Y", 0.582, 0.1221, 0.8493], ["H", 0.1936, 0.5086, 0.2151], ["H", 0.7275, 0.6451, 0.2341], ["H", 0.5213, 0.8776, 0.2016], ["H", 0.3796, 0.0788, 0.1993], ["H", 0.8352, 0.7616, 0.9063], ["H", 0.7856, 0.1731, 0.9171], ["H", 0.9221, 0.178, 0.9012], ["H", 0.3803, 0.1834, 0.901]]}, "definitions": "The barrier for holes is the channel's valence edge less the insulator's, and that for electrons is the insulator's conduction edge less the channel's. By our own rule, the glass's valence edge passes over one filled level for every 20 anions, which in oxides usually puts it 0.2 to 0.7 eV under the highest, and with nitrogen can put it further. Its conduction edge passes over up to as many empty levels that are spread over fewer than ten atoms.", "notes_on_the_results": {"why_null": "Most of this design's stacks have no gap, so charge can cross their interfaces and pin the line-up. The mean barriers are left null, as are those of each stack with no gap."}, "run_times": ["r²SCAN and HSE06 on the channel in our DFT code, 2 runs (3 to 12 atoms): 10 to 58 s each on 16 vCPUs (AMD EPYC).", "melt, quench and vibrations of the glass with PET-MAD, 6 runs (92 atoms): 670 to 2,050 s each on 4 vCPUs (AMD EPYC, Intel Xeon).", "r²SCAN relaxation of the glass in our DFT code, 6 runs (92 atoms): 387 to 1,083 s each on 16 vCPUs (AMD EPYC, Intel Xeon).", "levels of the glass in our DFT code, once with HSE06 and twice with dielectric-dependent PBE0, 6 runs (92 atoms): 293 to 588 s each on 16 vCPUs (AMD EPYC, Intel Xeon).", "melt and quench of the film with PET-MAD, 16 runs (118 atoms): 1,355 to 2,340 s each on 4 vCPUs (AMD EPYC).", "relaxation of the sheet on the film with PET-MAD and D3, 16 runs (154 atoms): 227 to 676 s each on 4 vCPUs (AMD EPYC, Intel Xeon).", "r²SCAN+rVV10 relaxation of the stack in our DFT code, 16 runs (154 atoms): 108 to 465 s each on 16 vCPUs (AMD EPYC, Intel Xeon)."]}